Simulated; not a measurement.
{"formula": "HoPtBi", "space_group": "F-43m", "property": "relaxed structure and formation energy", "method": {"name": "r²SCAN", "program": "our DFT code", "known_error": "On compounds of trivalent lanthanides with 4f in the core in our tests, it missed measured volumes by 1.5% and five formation enthalpies by 0.1 eV per atom on average. Its competing phases and elements may have used one too. Put on one zero, their energies agreed within 0.13 meV per atom in nine of ten, but about one magnetic run in fifty ended in another state."}, "notes": ["A learned potential took the relaxation's first steps, and DFT finished it. No distortion of lower symmetry was looked for, except any that an order of spins or orbitals brings, so the crystal may be unstable against one.", "The values with spin–orbit coupling rest on a further run, with no atom moved. All the others leave it out. In our tests on four compounds of Pb, formation energies lay 0.12 eV per atom below measured enthalpies on average without the coupling, and 0.03 below with it. The coupling's change in the states at the Fermi level is from a coarse mesh of k-points, which in our tests left it up to 0.06 per eV per atom off.", "The hull is built from a list of measured and predicted phases of these elements, in the same method. Most of those were relaxed by a learned potential and then loosely by DFT, which in a few left the potential's cell as it was.", "Our list of phases has no other structure of this formula, so none was compared.", "Ho is calculated as trivalent, with its 4f electrons held in the core, so their moment and levels are left out. Its PAW file is pslibrary's, regenerated with an added f projector that was set by agreement with VASP.", "Its values with spin–orbit coupling are our DFT code's without it, plus the changes that VASP finds in r²SCAN, since our DFT code can't add it with our PAW files that hold 4f electrons in the core."], "caution": "Some of these results are doubtful; see the notes after them.", "values": {"formation_energy_eV_per_atom": -1.177, "energy_above_hull_meV_per_atom": 0, "band_gap_eV": 0.0, "states_at_fermi_level_per_eV_per_atom": 0.015, "unenhanced_sommerfeld_coefficient_mJ_per_K2_per_mol_of_atoms": 0.04, "density_g_per_cm3": 12.75, "volume_Å3_per_atom": 24.71, "magnetic_order_without_4f_moments": "none", "formation_energy_with_spin_orbit_eV_per_atom": -1.124, "band_gap_with_spin_orbit_eV": 0.0, "states_at_fermi_level_with_spin_orbit_per_eV_per_atom": 0.03, "dimensions_of_bonding": 3, "is_polar": false, "nearest_neighbours_Å": {"Ho–Pt": 2.89, "Pt–Bi": 2.89}, "neighbours": {"Ho": "4 Pt at 2.89 Å and 6 Bi at 3.33 Å", "Pt": "4 Bi at 2.89 Å and 4 Ho at 2.89 Å", "Bi": "4 Pt at 2.89 Å and 6 Ho at 3.33 Å"}, "lowest_mixture_of_other_formulas": [{"formula": "HoBi", "space_group": "Fm-3m", "share_of_atoms": 0.4, "formation_energy_eV_per_atom": -1.075, "structure_is_from": "the Materials Project"}, {"formula": "HoPt2", "space_group": "Cmcm", "share_of_atoms": 0.4, "formation_energy_eV_per_atom": -1.265, "structure_is_by_analogy": true}, {"formula": "PtBi2", "space_group": "Pbca", "share_of_atoms": 0.2, "formation_energy_eV_per_atom": -0.276, "structure_is_from": "the Materials Project"}], "energy_above_that_mixture_meV_per_atom": -186}, "structure": {"cell": {"a": 6.668}, "sites": [["Ho", "4a", 0, 0, 0], ["Pt", "4c", 0.25, 0.25, 0.25], ["Bi", "4b", 0.5, 0.5, 0.5]], "relaxed_in": "r²SCAN", "before_relaxation": {"source": "a calculated one from the Materials Project", "space_group": "F-43m", "cell": {"a": 6.674}, "sites": [["Ho", "4a", 0, 0, 0], ["Pt", "4c", 0.25, 0.25, 0.25], ["Bi", "4b", 0.5, 0.5, 0.5]]}}, "notes_on_the_results": {"notes": ["The states at the Fermi level are averaged over about 0.1 eV. The mesh of k-points doesn't resolve so few, so they and the Sommerfeld coefficient are only rough.", "The formation energy is relative to hcp Ho (with weak ferromagnetic 5d moments in r²SCAN; another order or stacking of that metal may lie slightly lower), fcc Pt and rhombohedral Bi.", "The HoPt₂ in the mixture lies 61 meV per atom below a measured form, which is in space group Fd-3m (COD 1537883).", "The relaxed crystal is itself among the listed phases, one from the Materials Project, and the Materials Project or the COD lists a sample in its space group.", "Formation energies here have false steps from one lanthanide to the next. The energy above the hull mostly cancels these steps. These calculations overstate the lanthanides' contraction. In our r²SCAN tests against measured cells, insulators' volumes were typically 2% too large with Pr or Nd and 1 to 2% too small with Dy to Tm, against 0.5% too large with Y, La or Lu.", "No lower state came from starting with parallel spins.", "Any gap is under 0.05 eV, as the valence and conduction bands touch or nearly do. They are at most 0.01 eV apart.", "In VASP's r²SCAN it has no gap with spin–orbit coupling, as the valence and conduction bands overlap by at least 0.11 eV. Without it there is none, as they touch.", "Its bands, in r²SCAN, touch or overlap only slightly, and that functional can close a real gap.", "In r²SCAN the crystal came out without moments, but a metal with much Ho can have a lower state with weak 5d moments, as the element has. Its formation energy, and any height above the hull, would then be slightly too high."]}, "run_times": {"relaxation_and_ground_state": ["Our DFT code, r²SCAN single point, 4 runs (3 atoms): from 5 s (432 k-points, light settings) to 7 s (432 k-points, spin-polarised, light settings) on 4 vCPUs (AMD EPYC), summing to 24 s.", "Our DFT code, r²SCAN relaxation, 2 runs (3 atoms): 9 s (8×8×8 k-mesh, 4 steps) and 17 s (14×14×14 k-mesh, 3 steps) on 4 vCPUs (AMD EPYC).", "Our DFT code, r²SCAN single point with band energies, 3 runs (3 atoms, 9×9×9 k-mesh): from 6 s (bands at 2 k-points) to 12 s (bands at 332 k-points) on 4 vCPUs (AMD EPYC), summing to 27 s."]}}